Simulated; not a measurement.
{"title": "Infrared bands before and after a step. Co-reactant's ligand exchange, on α-cristobalite SiO₂(101) with 4.9 single silanols per nm²: first HfBr₄ binds at O–H and loses Br as HBr; and in this step NH₃ replaces the grafted group's Br with NH₂, releasing HBr", "sort": "co-reactant's ligand exchange", "process": "Steps of this sort occur in a co-reactant's half-cycle of atomic layer deposition. These molecules and this surface are one of many combinations that were calculated for comparison, and need not be a working process.", "equation": "O–HfBr₃* + NH₃ → O–HfBr₂(NH₂)* + HBr", "notation": "A star marks what is bound to the surface. The atoms before a grafted atom count the surface's hydrogens that its ligands have taken, and it may be bonded to more.", "surface": "α-cristobalite SiO₂(101) with 4.9 single silanols per nm², carrying the product of O–H* + HfBr₄ → O–HfBr₃* + HBr. Its Hf atom is bonded to one O and one OH of the face's own", "molecules": ["HfBr₄, hafnium tetrabromide", "NH₃, ammonia", "HBr, hydrogen bromide"], "series": [{"series": "on α-cristobalite SiO₂(101) with 4.9 single silanols per nm²: first MBr₄ binds at O–H and loses Br as HBr; and in this step NH₃ replaces the grafted group's Br with NH₂, releasing HBr", "what_changes": "the central atom M", "here": "Hf"}, {"series": "on α-cristobalite SiO₂(101) with 4.9 single silanols per nm²: first HfL₄ binds at O–H and loses L as HL; and in this step NH₃ replaces the grafted group's L with NH₂, releasing HL", "what_changes": "the ligand L", "here": "Br"}, {"series": "on α-cristobalite SiO₂(101) with 4.9 single silanols per nm²: first HfBr₄ binds at O–H and loses Br as HBr; and in this step HY replaces the grafted group's Br with Y, releasing HBr", "what_changes": "the molecule HY", "here": "NH₃"}], "method": {"structures": "The slab was cut from the bulk crystal, with two sheets of tetrahedra. Its lowest layers are held at the bulk's places, and their cut bonds are capped with H. Its top was annealed with the learned potential PET-MAD-S 1.6, and r²SCAN+rVV10 then chose among several forms. The cell has r²SCAN+rVV10's own lattice constants. A learned potential (or in a few steps a rule) proposed the step's product, and r²SCAN+rVV10 in our DFT code relaxed it and the surface before the step. Lower forms may exist. The periodic cell is 12.86 by 12.86 Å at 99°, with about 10 Å of vacuum along z. For this record each method relaxed all but the 40 held atoms again, in that same cell, by our quasi-Newton optimiser on VASP's forces, to 0.015 eV/Å unless a doubt says otherwise.", "dft": "Plane-wave PAW DFT in VASP 6.6.1, with a cutoff of 520 eV, the Γ point alone, Gaussian smearing of 0.01 eV, a dipole correction, and no spin unless a note says so. A value is r²SCAN+rVV10's unless it names another method.", "vibrations": "Each method's force constants are from central differences of its forces, at ±0.03 Å, or ±0.015 Å for an H on C, N, O, F or another H. Only the atoms whose positions are listed move: the added and the reacting groups, some other groups whose bond to H the step stretches, shortens or turns, and some of the atoms that hold them. The others are held in place, and atoms that a translation of the slab relates share their constants.", "bands": "A band gathers nearby modes with one assignment, and gives their summed intensity and their mean wavenumber, weighted by the intensities of r²SCAN+rVV10's modes. Another method's modes, and those with every moving H replaced by D, are matched by overlap, and left out where that is poor. Modes under 300 cm⁻¹ aren't given, nor the slab's own, nor most that are dark because like groups move out of phase. A band's coupling is the kinetic energy that the held neighbours would have as free masses, as a share of its own. It's stated from 4%, where the band is less sure, and the band is left out from 8%, or from 30% for a ligand's own motion. Some that are given still lie among the slab's own phonons, and would mix with them.", "assignments": "Our code makes the assignments, by each bond's share of the potential energy and the bends' kinetic energies. Shares are rough for bends, and for bonds in a ring or a bridge, so a name with a share under half is unsure too. “On” lists a group's bonded neighbours, and a dash says nothing of a bond's order. Symmetric and antisymmetric compare a bridge's bonds to like atoms, and otherwise the like bonds of the atom that is named first. A skeletal bend changes the directions of the named atom's bonds to heavy atoms. Its share is scaled down above 1100 cm⁻¹, where such motion is mostly recoil. A group is called hydrogen-bonded if its H points towards a C, N, O or F within 2.2 Å, and weakly so within 2.6 Å. Those limits are 2.3 and 2.9 Å for a heavier chalcogen or halogen, and 1.8 and 2.05 Å for a hydride. A force constant is the Cartesian one between the bond's two atoms, along the bond, and not a valence one.", "intensities": "An intensity is the usual double-harmonic one, per mole of cells, for only the named directions of the field. The normal one is from the slope of the whole cell's dipole, so it includes the slab's screening, and is that for a field in the vacuum. That slope is found from the forces in fields of ±0.1 V/Å in PBEsol, and otherwise from the displacements. The in-plane one sums both directions, from PBEsol's Born charges by perturbation theory, with no dipole correction. These are rough on so few k-points, and what their sum misses zero by is taken off the slab's own heavy atoms. ", "anharmonicity": "“With anharmonicity” is an estimate for stretches of H, which takes each bond as a Morse oscillator whose exponent is from DFT's forces at ±0.06 Å, with one exponent for all of a carbon's H. It's rough for hydrogen-bonded groups."}, "known_errors": ["Against 27 measured bands of groups on oxides and nitrides, mostly as powders or films, r²SCAN+rVV10's wavenumbers (with anharmonicity for stretches of H, and otherwise harmonic) are a median 1.5% off, or 27 cm⁻¹, with 11 too high. 25 are within 6%, and the worst is 9% off. Of 24 differences of 20 cm⁻¹ or more between like bands, 19 have the right sign, and their median error is 60%. 2 more measured bands couldn't be matched with a calculated one. 1 hadn't finished, and couldn't turn the verdict. That missed our marks, which were a median of 2.5%, nine in ten within 6%, four signs in five, and differences to 50%.", "Intensities weren't checked on surfaces. In 21 measured bands of 8 small gases, r²SCAN+rVV10's are a median 18% off, and lie between 0.7 and 1.6 times the measured ones, which are themselves unsure by 10 to 20%.", "The former's intensities of over 10 km/mol changed by a median of under 1% (at most 87%).", "The former's intensities of over 10 km/mol changed by a median 3% (at most 25%).", "Wavenumbers are unscaled, and are for this one structure at rest, with its periodic images moving in phase. Overtones, Fermi resonances, line widths, temperature, other conformers and sites, and coupling to groups that are held are all left out."], "before_the_step": {"moving_atoms": "HfSi₄H₃O₄Br₃", "modes_given": "11 of 45", "bands": [{"assignment": "O–H stretch of weakly hydrogen-bonded OH on Si", "at": "O107", "modes": 1, "harmonic_per_cm": {"r²SCAN+rVV10": 3779, "rev-vdW-DF2": 3643, "PBEsol": 3618, "HSE06-D3(BJ)": 3861}, "with_anharmonicity_per_cm": 3586, "harmonic_with_D_per_cm": 2753, "bond_Å": {"r²SCAN+rVV10": 0.963, "rev-vdW-DF2": 0.974, "PBEsol": 0.977, "HSE06-D3(BJ)": 0.959}, "force_constant_eV_per_Å2": 49.3, "hydrogen_bond": "2.47 Å from H to O"}, {"assignment": "O–H stretch of weakly hydrogen-bonded OH on Si", "at": "O106", "modes": 1, "harmonic_per_cm": {"r²SCAN+rVV10": 3627, "rev-vdW-DF2": 3478, "PBEsol": 3428, "HSE06-D3(BJ)": 3690}, "with_anharmonicity_per_cm": 3408, "harmonic_with_D_per_cm": 2642, "bond_Å": {"r²SCAN+rVV10": 0.969, "rev-vdW-DF2": 0.981, "PBEsol": 0.986, "HSE06-D3(BJ)": 0.966}, "force_constant_eV_per_Å2": 45.1, "hydrogen_bond": "2.40 Å from H to Br"}, {"assignment": "O–H stretch of hydrogen-bonded OH on Hf and Si", "at": "O105", "modes": 1, "harmonic_per_cm": {"r²SCAN+rVV10": 3511, "rev-vdW-DF2": 3368, "PBEsol": 3237, "HSE06-D3(BJ)": 3635}, "with_anharmonicity_per_cm": 3296, "harmonic_with_D_per_cm": 2557, "normal_intensity_km_per_mol": {"r²SCAN+rVV10": 1.3, "rev-vdW-DF2": 1.8, "PBEsol": 5.7, "HSE06-D3(BJ)": 0.0}, "bond_Å": {"r²SCAN+rVV10": 0.979, "rev-vdW-DF2": 0.991, "PBEsol": 0.999, "HSE06-D3(BJ)": 0.972}, "force_constant_eV_per_Å2": 42.4, "hydrogen_bond": "2.11 Å from H to O"}, {"assignment": "bend of OH on Hf and Si", "at": "O105", "modes": 1, "harmonic_per_cm": {"r²SCAN+rVV10": 1145, "rev-vdW-DF2": 1123, "PBEsol": 1151, "HSE06-D3(BJ)": 1132}, "harmonic_with_D_per_cm": 873, "normal_intensity_km_per_mol": {"r²SCAN+rVV10": 100, "rev-vdW-DF2": 86, "PBEsol": 79, "HSE06-D3(BJ)": 120}, "in_plane_intensity_km_per_mol": {"PBEsol": 90}}, {"assignment": "Si–O stretch of O on Hf and Si", "at": "O98", "share_percent": 53, "mixed_with": "Hf–O stretch of O on Hf and Si (27%)", "modes": 1, "harmonic_per_cm": {"r²SCAN+rVV10": 1024, "rev-vdW-DF2": 993, "PBEsol": 1003, "HSE06-D3(BJ)": 1034}, "harmonic_with_D_per_cm": 1026, "in_plane_intensity_km_per_mol": {"PBEsol": 210}, "bond_Å": {"r²SCAN+rVV10": 1.621, "rev-vdW-DF2": 1.632, "PBEsol": 1.63, "HSE06-D3(BJ)": 1.618}, "force_constant_eV_per_Å2": 22.9}, {"assignment": "Si–O stretch of OH on Si", "at": "O106 O107", "share_percent": 73, "mixed_with": "motion of the slab's own bonds (19%)", "modes": 2, "harmonic_per_cm": {"r²SCAN+rVV10": 979, "rev-vdW-DF2": 952, "PBEsol": 964, "HSE06-D3(BJ)": 986}, "range_per_cm": [962, 988], "by_field_per_cm": {"normal": 965, "in_plane": 980}, "harmonic_with_D_per_cm": 955, "bond_Å": {"r²SCAN+rVV10": 1.616, "rev-vdW-DF2": 1.629, "PBEsol": 1.624, "HSE06-D3(BJ)": 1.612}, "force_constant_eV_per_Å2": 28.6}, {"assignment": "bend of OH on Si", "at": "O106 O107", "share_percent": 68, "mixed_with": "Si–O stretch of OH on Si (18%)", "modes": 2, "harmonic_per_cm": {"r²SCAN+rVV10": 891, "rev-vdW-DF2": 878, "PBEsol": 891, "HSE06-D3(BJ)": 899}, "range_per_cm": [879, 896], "by_field_per_cm": {"normal": 886, "in_plane": 895}}, {"assignment": "Si–O stretch of OH on Hf and Si", "at": "O105", "coupling_percent": 5, "modes": 1, "harmonic_per_cm": {"r²SCAN+rVV10": 826, "rev-vdW-DF2": 796, "PBEsol": 804, "HSE06-D3(BJ)": 833}, "harmonic_with_D_per_cm": 808, "normal_intensity_km_per_mol": {"r²SCAN+rVV10": 44, "rev-vdW-DF2": 44, "PBEsol": 44, "HSE06-D3(BJ)": 44}, "in_plane_intensity_km_per_mol": {"PBEsol": 290}, "bond_Å": {"r²SCAN+rVV10": 1.677, "rev-vdW-DF2": 1.689, "PBEsol": 1.687, "HSE06-D3(BJ)": 1.674}, "force_constant_eV_per_Å2": 18.4}, {"assignment": "torsion of OH on Si", "at": "O106", "modes": 1, "harmonic_per_cm": {"r²SCAN+rVV10": 489, "rev-vdW-DF2": 475, "PBEsol": 512, "HSE06-D3(BJ)": 488}, "harmonic_with_D_per_cm": 351, "normal_intensity_km_per_mol": {"r²SCAN+rVV10": 0.7, "rev-vdW-DF2": 0.6, "PBEsol": 1.8, "HSE06-D3(BJ)": 0.5}}], "strongest_left_out_for_their_coupling": ["torsion of OH on Si", "bend of OH on Hf and Si", "skeletal bend at Hf on three Br and two O", "Hf–O stretch of OH on Hf and Si"], "positions_Å": "Si74 1.26 10.61 11.12; Si81 5.03 12.22 11.45; Si82 1.28 15.48 11.54; Si83 8.78 9.06 11.54; O98 1.67 11.22 12.57; H102 4.96 10.44 12.84; O105 4.65 11.37 12.85; O106 0.91 14.85 12.99; O107 8.66 8.37 12.99; H109 1.62 14.66 13.61; H110 8.49 7.42 13.03; Hf112 2.71 11.61 14.13; Br113 0.81 12.04 15.66; Br114 3.58 9.54 15.24; Br115 3.75 13.91 14.44"}, "after_the_step": {"moving_atoms": "HfSi₄NH₅O₄Br₂", "modes_given": "18 of 51", "bands": [{"assignment": "O–H stretch of OH on Si", "at": "O107", "modes": 1, "harmonic_per_cm": {"r²SCAN+rVV10": 3828, "rev-vdW-DF2": 3698, "PBEsol": 3639, "HSE06-D3(BJ)": 3883}, "with_anharmonicity_per_cm": 3642, "harmonic_with_D_per_cm": 2787, "bond_Å": {"r²SCAN+rVV10": 0.961, "rev-vdW-DF2": 0.972, "PBEsol": 0.976, "HSE06-D3(BJ)": 0.958}, "force_constant_eV_per_Å2": 50.1}, {"assignment": "O–H stretch of weakly hydrogen-bonded OH on Hf and Si", "at": "O105", "modes": 1, "harmonic_per_cm": {"r²SCAN+rVV10": 3659, "rev-vdW-DF2": 3539, "PBEsol": 3494, "HSE06-D3(BJ)": 3735}, "with_anharmonicity_per_cm": 3465, "harmonic_with_D_per_cm": 2664, "bond_Å": {"r²SCAN+rVV10": 0.971, "rev-vdW-DF2": 0.981, "PBEsol": 0.985, "HSE06-D3(BJ)": 0.967}, "force_constant_eV_per_Å2": 45.5, "hydrogen_bond": "2.69 Å from H to Br"}, {"assignment": "antisymmetric N–H stretch of NH₂ on Hf", "at": "N116", "modes": 1, "harmonic_per_cm": {"r²SCAN+rVV10": 3564, "rev-vdW-DF2": 3461, "PBEsol": 3478, "HSE06-D3(BJ)": 3616}, "with_anharmonicity_per_cm": 3407, "harmonic_with_D_per_cm": 2625, "normal_intensity_km_per_mol": {"r²SCAN+rVV10": 7.8, "rev-vdW-DF2": 7.8, "PBEsol": 10, "HSE06-D3(BJ)": 9.3}, "in_plane_intensity_km_per_mol": {"PBEsol": 6.3}, "bond_Å": {"r²SCAN+rVV10": 1.015, "rev-vdW-DF2": 1.024, "PBEsol": 1.025, "HSE06-D3(BJ)": 1.012}, "force_constant_eV_per_Å2": 41.2}, {"assignment": "symmetric N–H stretch of NH₂ on Hf", "at": "N116", "modes": 1, "harmonic_per_cm": {"r²SCAN+rVV10": 3477, "rev-vdW-DF2": 3376, "PBEsol": 3389, "HSE06-D3(BJ)": 3527}, "with_anharmonicity_per_cm": 3320, "harmonic_with_D_per_cm": 2514, "normal_intensity_km_per_mol": {"r²SCAN+rVV10": 0.9, "rev-vdW-DF2": 0.8, "PBEsol": 1.0, "HSE06-D3(BJ)": 1.8}, "in_plane_intensity_km_per_mol": {"PBEsol": 46}, "bond_Å": {"r²SCAN+rVV10": 1.015, "rev-vdW-DF2": 1.024, "PBEsol": 1.025, "HSE06-D3(BJ)": 1.012}, "force_constant_eV_per_Å2": 41.2}, {"assignment": "O–H stretch of hydrogen-bonded OH on Si", "at": "O106", "modes": 1, "harmonic_per_cm": {"r²SCAN+rVV10": 3120, "rev-vdW-DF2": 2980, "PBEsol": 2748, "HSE06-D3(BJ)": 3269}, "with_anharmonicity_per_cm": 2813, "harmonic_with_D_per_cm": 2280, "bond_Å": {"r²SCAN+rVV10": 0.994, "rev-vdW-DF2": 1.008, "PBEsol": 1.024, "HSE06-D3(BJ)": 0.986}, "force_constant_eV_per_Å2": 34.5, "hydrogen_bond": "1.82 Å from H to N"}, {"assignment": "scissor of NH₂ on Hf", "at": "N116", "modes": 1, "harmonic_per_cm": {"r²SCAN+rVV10": 1534, "rev-vdW-DF2": 1491, "PBEsol": 1463, "HSE06-D3(BJ)": 1539}, "harmonic_with_D_per_cm": 1140}, {"assignment": "bend of OH on Si", "at": "O106", "modes": 1, "harmonic_per_cm": {"r²SCAN+rVV10": 1141, "rev-vdW-DF2": 1129, "PBEsol": 1184, "HSE06-D3(BJ)": 1137}, "harmonic_with_D_per_cm": 840}, {"assignment": "bend of OH on Hf and Si", "at": "O105", "share_percent": 43, "mixed_with": "Si–O stretch of O on Hf and Si (28%)", "modes": 2, "harmonic_per_cm": {"r²SCAN+rVV10": 1041, "rev-vdW-DF2": 1007, "PBEsol": 1005, "HSE06-D3(BJ)": 1049}, "range_per_cm": [1027, 1052], "by_field_per_cm": {"normal": 1051, "in_plane": 1029}}, {"assignment": "Si–O stretch of OH on Si", "at": "O106 O107", "modes": 2, "harmonic_per_cm": {"r²SCAN+rVV10": 973, "rev-vdW-DF2": 942, "PBEsol": 961, "HSE06-D3(BJ)": 983}, "range_per_cm": [970, 978], "harmonic_with_D_per_cm": 964, "bond_Å": {"r²SCAN+rVV10": 1.612, "rev-vdW-DF2": 1.625, "PBEsol": 1.619, "HSE06-D3(BJ)": 1.609}, "force_constant_eV_per_Å2": 29.0}, {"assignment": "torsion of OH on Si", "at": "O106", "modes": 1, "harmonic_per_cm": {"r²SCAN+rVV10": 875, "rev-vdW-DF2": 860, "PBEsol": 945, "HSE06-D3(BJ)": 858}, "harmonic_with_D_per_cm": 638, "normal_intensity_km_per_mol": {"r²SCAN+rVV10": 0.0, "rev-vdW-DF2": 0.0, "PBEsol": 1.4, "HSE06-D3(BJ)": 0.1}}, {"assignment": "bend of OH on Si", "at": "O107", "share_percent": 71, "mixed_with": "motion of the slab's own bonds (16%)", "coupling_percent": 4, "modes": 1, "harmonic_per_cm": {"r²SCAN+rVV10": 862, "rev-vdW-DF2": 848, "PBEsol": 865, "HSE06-D3(BJ)": 872}}, {"assignment": "Si–O stretch of OH on Hf and Si", "at": "O105", "modes": 1, "harmonic_per_cm": {"r²SCAN+rVV10": 830, "rev-vdW-DF2": 800, "PBEsol": 810, "HSE06-D3(BJ)": 839}, "harmonic_with_D_per_cm": 847, "bond_Å": {"r²SCAN+rVV10": 1.673, "rev-vdW-DF2": 1.685, "PBEsol": 1.682, "HSE06-D3(BJ)": 1.669}, "force_constant_eV_per_Å2": 19.0}, {"assignment": "rock of NH₂ on Hf", "at": "N116", "share_percent": 38, "mixed_with": "Hf–N stretch of NH₂ on Hf (32%)", "coupling_percent": 5, "modes": 2, "harmonic_per_cm": {"r²SCAN+rVV10": 598, "rev-vdW-DF2": 583, "PBEsol": 588, "HSE06-D3(BJ)": 603}, "range_per_cm": [589, 600], "normal_intensity_km_per_mol": {"r²SCAN+rVV10": 2.0, "rev-vdW-DF2": 1.5, "PBEsol": 0.7, "HSE06-D3(BJ)": 3.5}}, {"assignment": "wag of NH₂ on Hf", "at": "N116", "share_percent": 69, "coupling_percent": 5, "modes": 1, "harmonic_per_cm": {"r²SCAN+rVV10": 520, "rev-vdW-DF2": 515, "PBEsol": 528, "HSE06-D3(BJ)": 523}, "harmonic_with_D_per_cm": 405}, {"assignment": "torsion of NH₂ on Hf", "at": "N116", "share_percent": 51, "mixed_with": "bend of OH on Hf and Si (30%)", "coupling_percent": 26, "modes": 1, "harmonic_per_cm": {"r²SCAN+rVV10": 433, "rev-vdW-DF2": 412, "PBEsol": 414, "HSE06-D3(BJ)": 427}, "normal_intensity_km_per_mol": {"r²SCAN+rVV10": 0.0, "rev-vdW-DF2": 0.4, "PBEsol": 5.3, "HSE06-D3(BJ)": 0.5}}], "strongest_left_out_for_their_coupling": ["Hf–O stretch of O on Hf and Si", "bend of OH on Hf and Si", "Hf–O stretch of OH on Hf and Si"], "positions_Å": "Si74 1.28 10.60 11.11; Si81 5.04 12.28 11.45; Si82 1.29 15.46 11.53; Si83 8.81 9.12 11.55; O98 1.65 11.20 12.57; H102 5.18 10.85 13.22; O105 4.65 11.61 12.94; O106 0.95 14.80 12.96; O107 8.70 8.48 13.02; H109 1.70 14.35 13.45; H110 8.05 7.78 13.17; Hf112 2.64 11.60 14.17; Br113 0.78 11.77 15.81; Br114 3.91 9.69 15.29; N116 3.09 13.59 14.33; H118 2.87 14.09 15.18; H119 3.90 14.03 13.90"}, "difference_spectrum": {"about": "r²SCAN+rVV10's harmonic spectrum of the moving groups alone, after the step less before, for a field along the normal, with Gaussian lines 20 cm⁻¹ wide at half height. These are its largest peaks above 1100 cm⁻¹ that come from the bands given, each as the km/mol of one line of the same height. A band that only shifts makes a loss beside a gain, though one of the two can be too low or too weak to be listed. Gases aren't included. Nor are any groups that were held, whose intensities can change by as much or more, as an adsorbate screens or turns them.", "peaks": [{"per_cm": 3828, "mostly": "O–H stretch of OH on Si"}, {"per_cm": 3779, "mostly": "O–H stretch of weakly hydrogen-bonded OH on Si"}, {"per_cm": 3660, "mostly": "O–H stretch of weakly hydrogen-bonded OH on Hf and Si"}, {"per_cm": 3627, "mostly": "O–H stretch of weakly hydrogen-bonded OH on Si"}, {"per_cm": 3564, "gain": 7.8, "mostly": "antisymmetric N–H stretch of NH₂ on Hf"}, {"per_cm": 3511, "loss": 1.3, "mostly": "O–H stretch of hydrogen-bonded OH on Hf and Si"}, {"per_cm": 3120, "mostly": "O–H stretch of hydrogen-bonded OH on Si"}, {"per_cm": 1534, "mostly": "scissor of NH₂ on Hf"}, {"per_cm": 1146, "mostly": "bend of OH on Hf and Si"}], "held_groups": "By PBEsol's forces in fields of ±0.1 V/Å, and with each bond as a local mode, the held bonds' stretches' summed normal intensity goes from 197 to 131 km/mol for 4 O–H."}, "notes": ["In PBEsol's structure after the step, bonds point up to 36° away from their directions in r²SCAN+rVV10's (most of all O107–H110), so the two methods' values are for different conformers."], "run_times": ["r²SCAN+rVV10 relaxation in VASP, after a rough warm-up in PBEsol, 2 runs (115 to 117 atoms): 745 to 1,446 s each on 32 vCPUs (AMD EPYC).", "r²SCAN+rVV10 force constants and dipole derivatives by finite differences in VASP, after a rough warm-up in PBEsol, 15 runs (115 to 117 atoms): 1,319 to 9,561 s each on 32 vCPUs (AMD EPYC, Intel Xeon).", "rev-vdW-DF2 relaxation in VASP, after a rough warm-up in PBEsol, 2 runs (115 to 117 atoms): 942 to 1,715 s each on 16 vCPUs (AMD EPYC).", "rev-vdW-DF2 force constants and dipole derivatives by finite differences in VASP, after a rough warm-up in PBEsol, 13 runs (115 to 117 atoms): 1,070 to 8,645 s each on 16 vCPUs (AMD EPYC, Intel Xeon).", "PBEsol relaxation in VASP, after a rough warm-up in PBEsol, 2 runs (115 to 117 atoms): 918 to 3,765 s each on 16 vCPUs (AMD EPYC).", "PBEsol force constants and dipole derivatives by finite differences in VASP, after a rough warm-up in PBEsol, 13 runs (115 to 117 atoms): 535 to 4,047 s each on 16 vCPUs (AMD EPYC, Intel Xeon).", "PBEsol Born charges by perturbation theory in VASP, after a rough warm-up in PBEsol, 2 runs (115 to 117 atoms): 2,077 to 4,958 s each on 16 vCPUs (AMD EPYC).", "PBEsol forces in two fields along the normal in VASP, after a rough warm-up in PBEsol, 2 runs (115 to 117 atoms): 242 to 360 s each on 16 vCPUs (AMD EPYC).", "HSE06-D3(BJ) relaxation in VASP, after a rough warm-up in PBEsol, 2 runs (115 to 117 atoms): 7,988 to 20,359 s each on 32 vCPUs (AMD EPYC, Intel Xeon).", "HSE06-D3(BJ) force constants and dipole derivatives by finite differences in VASP, after a rough warm-up in PBEsol, 19 runs (115 to 117 atoms): 4,360 to 17,046 s each on 32 vCPUs (AMD EPYC, Intel Xeon)."]}